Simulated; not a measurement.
{"formula": "Ta3Ni2Si", "space_group": "Fd-3m", "property": "plasma frequency and Fermi velocity", "method": {"name": "r²SCAN", "program": "The DFT code and BoltzTraP2 26.3.1", "known_error": "In our tests on 28 metals, its plasma frequencies missed the measured ones by 13% in the median and were mostly too high, most of all in the magnets Fe and FeSn, at 1.7 and 2.6 times the measured."}, "notes": ["BoltzTraP2 interpolated the bands from 165 irreducible k-points. The sums over the Fermi surface are at 300 K, without spin–orbit coupling. The plasma frequency is Drude's, unscreened. All electrons are taken to have one mean free path λ, which isn't calculated. Correlations that make electrons heavier are left out."], "values": {"plasma_frequency_eV": 1.55, "rms_fermi_velocity_1e5_m_per_s": 1.42, "resistivity_times_mean_free_path_1e-16_ohm_m2": 31.1}, "structure": {"origin_choice": 2, "cell": {"a": 11.115}, "sites": [["Ta", "48f", 0.4222, 0.125, 0.125], ["Ni", "32e", 0.2074, 0.2074, 0.2074], ["Si", "16c", 0, 0, 0]], "relaxed_in": "r²SCAN", "starting_structure": "a calculated one from the Materials Project"}, "ground_state": {"method": "r²SCAN", "program": "dft", "energy_above_hull_meV_per_atom": 84, "magnetic_order": "none"}, "notes_on_the_results": {"notes": ["On their own k-mesh, these sums have 0.65 states per eV and atom at the Fermi level."]}, "run_times": {"this_property": ["r²SCAN single point with band energies (24 atoms, 5×5×5 k-mesh, bands at 16 k-points): 20 s on 4 vCPUs (AMD EPYC).", "r²SCAN single point with band energies, 6 runs (24 atoms, 5×5×5 k-mesh): from 12 s (bands at 35 k-points) to 84 s (bands at 320 k-points) on 16 vCPUs (AMD EPYC), summing to 3.8 min.", "BoltzTraP2, band interpolation and Boltzmann transport, 4 runs (24 atoms, 12 bands): from 5 s (16 irreducible k-points) to 6 s (165 irreducible k-points) on 4 vCPUs (Intel Xeon), summing to 21 s.", "Together these used 63 vCPU-minutes."]}}